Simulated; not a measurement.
{"formula": "Sr3(BO3)2", "space_group": "R-3c", "property": "vacancy", "of": {"defect": "B vacancy", "charge": 0}, "method": {"name": "r²SCAN supercell, relaxed in a fixed cell", "program": "dft", "known_error": "In 25 pure metals the vacancy's energy was 0.3 eV from the measured one on average and up to 1.1 eV off, and five vacancies other than O's in compounds with a gap were 0.2 to 1.1 eV too low; no alloy or metallic compound was checked, and of magnetic compounds only two oxides, whose O vacancies were 0.3 and 0.9 eV too high."}, "notes": ["Only the neutral defect was calculated, though in a crystal with a gap a charged one may cost less.", "The remaining notes are on the crystal's structure and ground state.", "The gap in r²SCAN is typically 20 to 30% too narrow, by our tests."], "structure": {"cell": {"a": 9.055, "c": 12.534}, "sites": [["Sr", "18e", 0.3547, 0, 0.25], ["B", "12c", 0, 0, 0.1156], ["O", "36f", 0.01, 0.1581, 0.3857]], "relaxed_in": "r²SCAN", "starting_structure": "a measured one from the Crystallography Open Database"}, "values": {"formation_energy_with_its_atom_put_in_its_element_eV": null, "element_as": null, "change_of_net_moment_muB": null}, "ground_state": {"method": "r²SCAN", "program": "dft", "energy_above_hull_meV_per_atom": 0, "magnetic_order": "none"}, "notes_on_the_results": {"notes": ["Its energy isn't settled. One Sr lies 6.6 Å away, about as far as the supercell reaches, yet its bond to one O, which is 5.8 Å from the defect, goes from 2.92 to 2.64 Å. So the distortion may be that of the defect and its copies together, and a lone one's may differ. In a supercell of 88 atoms that repeats every 11.3 Å, the calculation gave 9.71 eV for the vacancy, against α-rhombohedral B (space group R-3m). The cell's net moment changed by 1.00 μB. A lone vacancy's energy in this crystal may be very different, so nothing here counts as a value. A learned potential (PET-OMat) gave DFT its first guess. Two further starting structures for DFT had a new bond between two of the vacancy's anions, or one anion moved into the empty site. Those gave no clearly lower form."]}, "run_times": {"this_property": ["The learned potential PET-OMat, relaxations of a supercell with a vacancy (87 atoms, 1 defect position): 55 s on 16 vCPUs (Intel Xeon).", "r²SCAN relaxation in a fixed cell, 10 runs (4 k-points): from 27 s (87 atoms, 7 steps) to 2.0 min (87 atoms, spin-polarised, 13 steps) on 16 vCPUs (AMD EPYC), summing to 9.1 min.", "r²SCAN single point, 10 runs (87 atoms, spin-polarised): from 29 s (4 k-points) to 2.8 min (3×3×3 k-mesh) on 16 vCPUs (AMD EPYC), summing to 7.4 min.", "r²SCAN single point, 2 runs (22 atoms): 8 s (16 k-points) and 14 s (108 k-points) on 4 vCPUs (AMD EPYC).", "Together these used 4.7 vCPU-hours.", "Its runs, timed or not, include those on the perfect crystal, but not any shared ones behind its element's energy."]}}